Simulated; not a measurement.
{"formula": "SrGaSi", "space_group": "P-6m2", "property": "electric field gradients and quadrupole couplings", "method": {"name": "r²SCAN", "program": "dft", "known_error": "In our tests on 74 crystals, 83 quadrupole couplings of various elements lay typically 10% from the measured ones, and within 25% four times in five, though small ones can be far off."}, "notes": ["The gradients are for atoms at rest. Vzz is the tensor's principal value of largest size. A coupling is the size of eQVzz/h, for the isotope's tabulated quadrupole moment Q (Stone, IAEA, INDC(NDS)-0833, 2021)."], "caution": "Some of these results are doubtful; see the notes after them.", "values": {"sites": {"Sr": {"Vzz_1e21_V_per_m2": 1.29, "asymmetry": 0.0, "isotope": "87Sr", "quadrupole_coupling_size_MHz": 9.48, "highest_NQR_line_MHz": 1.58}, "Ga": {"Vzz_1e21_V_per_m2": 0.67, "asymmetry": 0.0, "Vzz_axis": "along c", "isotope": "69Ga", "quadrupole_coupling_size_MHz": 2.76, "highest_NQR_line_MHz": 1.38}, "Si": {"Vzz_1e21_V_per_m2": -1.52, "asymmetry": 0.0}}}, "structure": {"cell": {"a": 4.18, "c": 4.73}, "sites": [["Sr", "1a", 0, 0, 0], ["Ga", "1d", "1/3", "2/3", 0.5], ["Si", "1f", "2/3", "1/3", 0.5]], "relaxed_in": "r²SCAN", "starting_structure": "a calculated one from the Materials Project"}, "ground_state": {"method": "r²SCAN", "program": "dft", "energy_above_hull_meV_per_atom": 0, "magnetic_order": "none"}, "notes_on_the_results": {"notes": ["At Ga, a coarser mesh of k-points changes the gradient by 7%.", "By Löwdin's projections, Ga's p orbital along the axis of Vzz holds 0.90 electrons, and the two across it 0.73 each on average. These counts move charge from anions to cations, so they compare only between sites with like neighbours, and to about 0.03 electron. In our tests an imbalance of under 0.2 electron followed the gradient poorly.", "At Sr and Si, a coarser mesh of k-points may change the gradient by up to a quarter, or by 0.04 × 10²¹ V/m² where it is small."]}, "run_times": {"this_property": ["r²SCAN single point with electric field gradients (3 atoms, 17,496 k-points): 11 s on 16 vCPUs (AMD EPYC).", "r²SCAN single point with electric field gradients (3 atoms, 6,800 k-points): 19 s on 4 vCPUs (AMD EPYC).", "r²SCAN single point (3 atoms, 3,584 k-points): 16 s on 4 vCPUs (AMD EPYC).", "Together these used 5.3 vCPU-minutes."]}}